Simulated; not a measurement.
{"material": "MgS₀.₃₇₅Te₀.₆₂₅/InAs₀.₇₅Sb₀.₂₅ on InAs(110)", "family": "junctions between semiconductors of different families", "design": {"substrate": "InAs", "face": "110", "first": "MgS0.375Te0.625", "second": "InAs0.75Sb0.25"}, "junction": "MgS₀.₃₇₅Te₀.₆₂₅/InAs₀.₇₅Sb₀.₂₅ on InAs(110)", "substrate": "InAs", "face": "110", "method": "VASP. Each layer is strained to the substrate's lattice and relaxed in r²SCAN+rVV10. Its band edges are HSE06's, plus the shift that spin–orbit coupling gives the valence edge in r²SCAN. A superlattice of the two, relaxed in r²SCAN, lines them up. An alloy's conduction edge is the centre of its lowest unfolded valley. Its valence edge comes from the centre of its cell's three top levels, split again by the standard three-band formula, with its parents' calculated splitting under this strain and the cell's own strength of spin–orbit coupling.", "check_against_measurements": {"summary": "Against 14 measured junctions between families, the barrier for holes missed by 0.38 eV on average and by up to 0.75. Ten have germanium or its tin alloy as one side, six of them from one laboratory, and all ten steps came out too large in size. Only two join a III–V to a II–VI, and both came out about 0.2 eV too small. The other two, with silicon and copper chloride, came out 0.6 eV too small, and silicon-rich layers were left out of these rules after that was seen. Ten were measured on (001), where the offset depends on the interface's make-up, and all were calculated on (110). Barriers for electrons missed by 0.34 on average, their changes were no better than predicting none, and the gaps weren't scored.", "properties": {"barrier for holes": {"bar": "missed, with values 0.38 eV off on average against a bar of 0.34, though its error in a change is 0.17 where predicting no change has 0.49", "least_change_taken_as_resolved": "0.65 eV"}}, "failed": {"barrier for electrons": "an error in a change of 0.34 eV, against a bar of 0.17 and 0.33 for predicting no change"}}, "limits": "The atoms are at rest and the interfaces abrupt. Each layer is taken as coherent and uniform, whether or not it could be grown so. This method's gaps are mostly too small, by up to about 0.3 eV in cubic III–V compounds, 0.5 in cubic II–VI ones and 0.9 in ZnO, so it can close a narrow gap that is really open. Real interfaces between families mix and dope each other, which is left out. Against the centre of the top levels in cells of 256 atoms, in r²SCAN without spin–orbit coupling, an alloy's valence edge was mostly within 0.04 eV, but up to 0.12 too low in alloys of very unlike anions, whose highest, partly localised level lay up to 0.18 above it. The small cell also mixes the valleys, so the conduction edge can lie 0.3 eV above the cell's lowest level, and is then uncertain by about 0.1.", "definition": "A barrier is the step in energy that a carrier meets in passing from the first layer into the second, as the mean of the superlattice's two interfaces. For electrons it is the second layer's conduction edge less the first's, and for holes the first layer's valence edge less the second's.", "barriers_eV": {"HSE06": {"electrons": -1.342, "holes": -1.379}, "HSE06 with spin–orbit coupling": {"electrons": -1.342, "holes": -1.341}}, "alignment_as_calculated": "of type I, with both carriers in the second layer", "first_layer": {"material": "MgS0.375Te0.625", "cell": "one special quasirandom structure of 32 atoms", "unstrained_a_by_Vegards_law_A": 6.15, "mean_strain_in_plane_percent": -1.04, "strain_along_growth_axis_percent": 0.85, "mean_tensile_stress_in_plane_GPa": -0.5, "mean_bond_lengths_A": {"Mg–S": 2.49, "Mg–Te": 2.763}, "band_gap_eV": {"HSE06": 2.941, "HSE06 with spin–orbit coupling": 2.767}, "HSE06_valleys_above_conduction_edge_eV": {"Γ": [0.0], "X": [0.41, 0.41, 0.35], "Δ": [0.58, 0.58, 0.55], "L": [1.26, 1.26, 1.14, 1.14]}, "splitting_of_top_two_valence_bands_from_its_parents_under_this_strain_eV": 0.078, "small_cells_own_highest_level_above_the_valence_edge_eV": 0.039, "structure_before_relaxing": {"cell_A": [[8.607, 0.0, 0.0], [0.0, 12.172, 0.0], [0.0, 0.0, 8.752]], "symbols": ["Mg", "S", "Mg", "S", "Mg", "Te", "Mg", "S", "Mg", "Te", "Mg", "Te", "Mg", "Te", "Mg", "S", "Mg", "S", "Mg", "Te", "Mg", "Te", "Mg", "S", "Mg", "Te", "Mg", "Te", "Mg", "Te", "Mg", "Te"], "positions_A": [[0.0, 0.0, 1.094], [0.0, 1.522, 3.282], [2.152, 3.043, 3.282], [2.152, 4.564, 1.094], [0.0, 0.0, 5.47], [0.0, 1.522, 7.658], [2.152, 3.043, 7.658], [2.152, 4.564, 5.47], [0.0, 6.086, 1.094], [0.0, 7.608, 3.282], [2.152, 9.129, 3.282], [2.152, 10.65, 1.094], [0.0, 6.086, 5.47], [0.0, 7.608, 7.658], [2.152, 9.129, 7.658], [2.152, 10.65, 5.47], [4.303, 0.0, 1.094], [4.303, 1.522, 3.282], [6.455, 3.043, 3.282], [6.455, 4.564, 1.094], [4.303, 0.0, 5.47], [4.303, 1.522, 7.658], [6.455, 3.043, 7.658], [6.455, 4.564, 5.47], [4.303, 6.086, 1.094], [4.303, 7.608, 3.282], [6.455, 9.129, 3.282], [6.455, 10.65, 1.094], [4.303, 6.086, 5.47], [4.303, 7.608, 7.658], [6.455, 9.129, 7.658], [6.455, 10.65, 5.47]]}, "structure_after_relaxing": {"cell_A": [[8.607, 0.0, 0.0], [0.0, 12.172, 0.0], [0.0, 0.0, 8.771]], "symbols": ["Mg", "S", "Mg", "S", "Mg", "Te", "Mg", "S", "Mg", "Te", "Mg", "Te", "Mg", "Te", "Mg", "S", "Mg", "S", "Mg", "Te", "Mg", "Te", "Mg", "S", "Mg", "Te", "Mg", "Te", "Mg", "Te", "Mg", "Te"], "positions_A": [[0.007, 0.291, 1.288], [0.083, 1.648, 3.358], [2.173, 3.062, 3.316], [2.153, 4.42, 1.175], [0.191, 0.103, 5.289], [0.049, 1.605, 7.613], [2.134, 3.366, 7.675], [2.153, 4.435, 5.414], [0.192, 5.905, 1.125], [0.047, 7.493, 3.35], [2.137, 9.266, 3.482], [2.148, 10.732, 1.129], [0.003, 5.698, 5.428], [0.083, 7.458, 7.602], [2.159, 9.328, 7.453], [2.153, 10.776, 5.419], [4.291, 0.29, 1.295], [4.252, 1.648, 3.363], [6.477, 2.841, 3.49], [6.456, 4.422, 1.187], [4.115, 0.104, 5.292], [4.224, 1.604, 7.619], [6.438, 3.181, 7.484], [6.456, 4.434, 5.388], [4.112, 5.906, 1.122], [4.229, 7.492, 3.349], [6.44, 9.089, 3.314], [6.453, 10.765, 1.14], [4.302, 5.699, 5.429], [4.244, 7.464, 7.601], [6.473, 9.102, 7.685], [6.456, 10.783, 5.467]]}}, "second_layer": {"material": "InAs0.75Sb0.25", "cell": "one special quasirandom structure of 32 atoms", "unstrained_a_by_Vegards_law_A": 6.196, "mean_strain_in_plane_percent": -1.78, "strain_along_growth_axis_percent": 1.4, "mean_tensile_stress_in_plane_GPa": -1.9, "mean_bond_lengths_A": {"In–As": 2.632, "In–Sb": 2.769}, "band_gap_eV": {"HSE06": 0.22, "HSE06 with spin–orbit coupling": 0.085}, "HSE06_valleys_above_conduction_edge_eV": {"Γ": [0.0], "L": [1.22, 1.22, 0.92, 0.91], "X": [1.66, 1.66, 1.43], "Δ": [1.71, 1.71, 1.49]}, "splitting_of_top_two_valence_bands_from_its_parents_under_this_strain_eV": 0.119, "small_cells_own_highest_level_above_the_valence_edge_eV": 0.037, "structure_before_relaxing": {"cell_A": [[8.607, 0.0, 0.0], [0.0, 12.172, 0.0], [0.0, 0.0, 8.857]], "symbols": ["In", "As", "In", "As", "In", "As", "In", "As", "In", "As", "In", "As", "In", "Sb", "In", "As", "In", "As", "In", "As", "In", "Sb", "In", "Sb", "In", "As", "In", "As", "In", "Sb", "In", "As"], "positions_A": [[0.0, 0.0, 1.107], [0.0, 1.522, 3.321], [2.152, 3.043, 3.321], [2.152, 4.564, 1.107], [0.0, 0.0, 5.536], [0.0, 1.522, 7.75], [2.152, 3.043, 7.75], [2.152, 4.564, 5.536], [0.0, 6.086, 1.107], [0.0, 7.608, 3.321], [2.152, 9.129, 3.321], [2.152, 10.65, 1.107], [0.0, 6.086, 5.536], [0.0, 7.608, 7.75], [2.152, 9.129, 7.75], [2.152, 10.65, 5.536], [4.303, 0.0, 1.107], [4.303, 1.522, 3.321], [6.455, 3.043, 3.321], [6.455, 4.564, 1.107], [4.303, 0.0, 5.536], [4.303, 1.522, 7.75], [6.455, 3.043, 7.75], [6.455, 4.564, 5.536], [4.303, 6.086, 1.107], [4.303, 7.608, 3.321], [6.455, 9.129, 3.321], [6.455, 10.65, 1.107], [4.303, 6.086, 5.536], [4.303, 7.608, 7.75], [6.455, 9.129, 7.75], [6.455, 10.65, 5.536]]}, "structure_after_relaxing": {"cell_A": [[8.607, 0.0, 0.0], [0.0, 12.172, 0.0], [0.0, 0.0, 8.885]], "symbols": ["In", "As", "In", "As", "In", "As", "In", "As", "In", "As", "In", "As", "In", "Sb", "In", "As", "In", "As", "In", "As", "In", "Sb", "In", "Sb", "In", "As", "In", "As", "In", "Sb", "In", "As"], "positions_A": [[0.014, 0.019, 1.126], [0.018, 1.472, 3.318], [2.142, 3.009, 3.327], [2.137, 4.517, 1.157], [-0.001, 0.042, 5.537], [0.024, 1.476, 7.79], [2.069, 3.132, 7.777], [2.133, 4.513, 5.505], [0.006, 6.047, 1.22], [0.014, 7.626, 3.311], [2.139, 9.146, 3.318], [2.132, 10.658, 1.161], [0.088, 6.131, 5.443], [0.014, 7.609, 7.793], [2.152, 9.337, 7.782], [2.133, 10.666, 5.499], [4.292, -0.062, 1.213], [4.282, 1.483, 3.314], [6.459, 2.927, 3.25], [6.47, 4.528, 1.172], [4.306, -0.035, 5.447], [4.29, 1.476, 7.788], [6.55, 3.059, 7.88], [6.466, 4.517, 5.516], [4.297, 6.025, 1.205], [4.288, 7.622, 3.31], [6.467, 9.123, 3.331], [6.476, 10.658, 1.16], [4.208, 6.107, 5.455], [4.288, 7.608, 7.791], [6.454, 9.31, 7.771], [6.475, 10.661, 5.5]]}}, "superlattice_before_relaxing": {"cell_A": [[8.607, 0.0, 0.0], [0.0, 12.172, 0.0], [0.0, 0.0, 35.314]], "symbols": ["Mg", "S", "Mg", "S", "Mg", "Te", "Mg", "S", "Mg", "Te", "Mg", "Te", "Mg", "Te", "Mg", "S", "Mg", "S", "Mg", "Te", "Mg", "Te", "Mg", "S", "Mg", "Te", "Mg", "Te", "Mg", "Te", "Mg", "Te", "Mg", "S", "Mg", "S", "Mg", "Te", "Mg", "S", "Mg", "Te", "Mg", "Te", "Mg", "Te", "Mg", "S", "Mg", "S", "Mg", "Te", "Mg", "Te", "Mg", "S", "Mg", "Te", "Mg", "Te", "Mg", "Te", "Mg", "Te", "In", "As", "In", "As", "In", "As", "In", "As", "In", "As", "In", "As", "In", "Sb", "In", "As", "In", "As", "In", "As", "In", "Sb", "In", "Sb", "In", "As", "In", "As", "In", "Sb", "In", "As", "In", "As", "In", "As", "In", "As", "In", "As", "In", "As", "In", "As", "In", "Sb", "In", "As", "In", "As", "In", "As", "In", "Sb", "In", "Sb", "In", "As", "In", "As", "In", "Sb", "In", "As"], "positions_A": [[0.007, 0.291, 1.288], [0.083, 1.648, 3.358], [2.173, 3.062, 3.316], [2.153, 4.42, 1.175], [0.191, 0.103, 5.289], [0.049, 1.605, 7.613], [2.134, 3.366, 7.675], [2.153, 4.435, 5.414], [0.192, 5.905, 1.125], [0.047, 7.493, 3.35], [2.137, 9.266, 3.482], [2.148, 10.732, 1.129], [0.003, 5.698, 5.428], [0.083, 7.458, 7.602], [2.159, 9.328, 7.453], [2.153, 10.776, 5.419], [4.291, 0.29, 1.295], [4.252, 1.648, 3.363], [6.477, 2.841, 3.49], [6.456, 4.422, 1.187], [4.115, 0.104, 5.292], [4.224, 1.604, 7.619], [6.438, 3.181, 7.484], [6.456, 4.434, 5.388], [4.112, 5.906, 1.122], [4.229, 7.492, 3.349], [6.44, 9.089, 3.314], [6.453, 10.765, 1.14], [4.302, 5.699, 5.429], [4.244, 7.464, 7.601], [6.473, 9.102, 7.685], [6.456, 10.783, 5.467], [0.007, 0.291, 10.059], [0.083, 1.648, 12.129], [2.173, 3.062, 12.087], [2.153, 4.42, 9.946], [0.191, 0.103, 14.06], [0.049, 1.605, 16.384], [2.134, 3.366, 16.447], [2.153, 4.435, 14.185], [0.192, 5.905, 9.897], [0.047, 7.493, 12.121], [2.137, 9.266, 12.253], [2.148, 10.732, 9.9], [0.003, 5.698, 14.2], [0.083, 7.458, 16.373], [2.159, 9.328, 16.224], [2.153, 10.776, 14.19], [4.291, 0.29, 10.067], [4.252, 1.648, 12.134], [6.477, 2.841, 12.261], [6.456, 4.422, 9.958], [4.115, 0.104, 14.063], [4.224, 1.604, 16.391], [6.438, 3.181, 16.255], [6.456, 4.434, 14.16], [4.112, 5.906, 9.893], [4.229, 7.492, 12.121], [6.44, 9.089, 12.085], [6.453, 10.765, 9.912], [4.302, 5.699, 14.201], [4.244, 7.464, 16.373], [6.473, 9.102, 16.457], [6.456, 10.783, 14.238], [0.014, 0.019, 18.669], [0.018, 1.472, 20.86], [2.142, 3.009, 20.87], [2.137, 4.517, 18.7], [8.606, 0.042, 23.08], [0.024, 1.476, 25.333], [2.069, 3.132, 25.32], [2.133, 4.513, 23.048], [0.006, 6.047, 18.763], [0.014, 7.626, 20.853], [2.139, 9.146, 20.86], [2.132, 10.658, 18.704], [0.088, 6.131, 22.986], [0.014, 7.609, 25.335], [2.152, 9.337, 25.324], [2.133, 10.666, 23.042], [4.292, 12.11, 18.755], [4.282, 1.483, 20.857], [6.459, 2.927, 20.793], [6.47, 4.528, 18.715], [4.306, 12.137, 22.989], [4.29, 1.476, 25.33], [6.55, 3.059, 25.422], [6.466, 4.517, 23.059], [4.297, 6.025, 18.747], [4.288, 7.622, 20.853], [6.467, 9.123, 20.874], [6.476, 10.658, 18.703], [4.208, 6.107, 22.998], [4.288, 7.608, 25.333], [6.454, 9.31, 25.313], [6.475, 10.661, 23.042], [0.014, 0.019, 27.554], [0.018, 1.472, 29.746], [2.142, 3.009, 29.755], [2.137, 4.517, 27.585], [8.606, 0.042, 31.966], [0.024, 1.476, 34.219], [2.069, 3.132, 34.205], [2.133, 4.513, 31.933], [0.006, 6.047, 27.648], [0.014, 7.626, 29.739], [2.139, 9.146, 29.746], [2.132, 10.658, 27.589], [0.088, 6.131, 31.872], [0.014, 7.609, 34.221], [2.152, 9.337, 34.21], [2.133, 10.666, 31.927], [4.292, 12.11, 27.641], [4.282, 1.483, 29.743], [6.459, 2.927, 29.678], [6.47, 4.528, 27.6], [4.306, 12.137, 31.875], [4.29, 1.476, 34.216], [6.55, 3.059, 34.308], [6.466, 4.517, 31.944], [4.297, 6.025, 27.633], [4.288, 7.622, 29.739], [6.467, 9.123, 29.76], [6.476, 10.658, 27.588], [4.208, 6.107, 31.883], [4.288, 7.608, 34.219], [6.454, 9.31, 34.199], [6.475, 10.661, 31.928]]}, "superlattice_after_relaxing": {"cell_A": [[8.607, 0.0, 0.0], [0.0, 12.172, 0.0], [0.0, 0.0, 35.314]], "symbols": ["Mg", "S", "Mg", "S", "Mg", "Te", "Mg", "S", "Mg", "Te", "Mg", "Te", "Mg", "Te", "Mg", "S", "Mg", "S", "Mg", "Te", "Mg", "Te", "Mg", "S", "Mg", "Te", "Mg", "Te", "Mg", "Te", "Mg", "Te", "Mg", "S", "Mg", "S", "Mg", "Te", "Mg", "S", "Mg", "Te", "Mg", "Te", "Mg", "Te", "Mg", "S", "Mg", "S", "Mg", "Te", "Mg", "Te", "Mg", "S", "Mg", "Te", "Mg", "Te", "Mg", "Te", "Mg", "Te", "In", "As", "In", "As", "In", "As", "In", "As", "In", "As", "In", "As", "In", "Sb", "In", "As", "In", "As", "In", "As", "In", "Sb", "In", "Sb", "In", "As", "In", "As", "In", "Sb", "In", "As", "In", "As", "In", "As", "In", "As", "In", "As", "In", "As", "In", "As", "In", "Sb", "In", "As", "In", "As", "In", "As", "In", "Sb", "In", "Sb", "In", "As", "In", "As", "In", "Sb", "In", "As"], "positions_A": [[0.023, 0.363, 1.253], [0.062, 1.59, 3.415], [2.143, 2.99, 3.379], [2.131, 4.282, 1.188], [0.188, 0.0, 5.308], [0.061, 1.521, 7.63], [2.148, 3.286, 7.695], [2.151, 4.389, 5.463], [0.217, 5.812, 1.146], [0.063, 7.386, 3.389], [2.147, 9.149, 3.566], [2.116, 10.746, 1.302], [0.002, 5.65, 5.505], [0.064, 7.415, 7.657], [2.149, 9.256, 7.52], [2.15, 10.682, 5.483], [4.289, 0.228, 1.462], [4.238, 1.603, 3.495], [6.462, 2.776, 3.594], [6.47, 4.347, 1.277], [4.111, 0.003, 5.37], [4.242, 1.533, 7.667], [6.457, 3.107, 7.54], [6.453, 4.39, 5.467], [4.083, 5.773, 1.12], [4.239, 7.385, 3.352], [6.459, 8.968, 3.255], [6.492, 10.772, 1.162], [4.299, 5.66, 5.487], [4.238, 7.416, 7.648], [6.455, 9.061, 7.686], [6.452, 10.675, 5.422], [0.015, 0.235, 10.087], [0.065, 1.596, 12.148], [2.15, 2.999, 12.079], [2.15, 4.361, 9.951], [0.182, 0.036, 14.063], [0.023, 1.526, 16.409], [2.151, 3.264, 16.392], [2.151, 4.37, 14.169], [0.197, 5.848, 9.931], [0.063, 7.422, 12.163], [2.148, 9.198, 12.288], [2.15, 10.672, 9.949], [-0.003, 5.635, 14.247], [0.039, 7.488, 16.34], [2.151, 9.311, 16.261], [2.149, 10.729, 14.201], [4.288, 0.227, 10.102], [4.237, 1.598, 12.149], [6.455, 2.79, 12.298], [6.456, 4.372, 9.997], [4.12, 0.028, 14.05], [4.28, 1.53, 16.377], [6.456, 3.213, 16.376], [6.455, 4.364, 14.209], [4.106, 5.847, 9.926], [4.235, 7.421, 12.163], [6.453, 9.003, 12.077], [6.456, 10.707, 9.923], [4.304, 5.638, 14.253], [4.265, 7.489, 16.352], [6.457, 9.16, 16.513], [6.455, 10.723, 14.213], [0.024, -0.096, 18.79], [0.016, 1.546, 20.829], [2.147, 3.092, 20.798], [2.158, 4.582, 18.635], [8.607, 0.138, 23.067], [0.027, 1.566, 25.317], [2.073, 3.215, 25.295], [2.128, 4.57, 23.007], [0.01, 6.059, 18.819], [0.012, 7.731, 20.823], [2.148, 9.249, 20.784], [2.154, 10.593, 18.521], [0.085, 6.196, 22.934], [0.016, 7.676, 25.291], [2.154, 9.409, 25.261], [2.132, 10.755, 22.982], [4.282, 12.086, 18.746], [4.286, 1.552, 20.776], [6.459, 3.02, 20.641], [6.449, 4.608, 18.552], [4.307, 12.229, 22.938], [4.291, 1.557, 25.292], [6.55, 3.142, 25.363], [6.471, 4.559, 22.965], [4.293, 6.078, 18.844], [4.291, 7.729, 20.873], [6.461, 9.233, 20.879], [6.454, 10.62, 18.644], [4.211, 6.153, 22.974], [4.288, 7.672, 25.302], [6.453, 9.379, 25.296], [6.477, 10.755, 23.044], [0.015, 0.106, 27.537], [0.014, 1.545, 29.743], [2.143, 3.085, 29.752], [2.138, 4.587, 27.572], [8.617, 0.114, 31.971], [0.061, 1.507, 34.229], [2.095, 3.125, 34.058], [2.135, 4.646, 31.898], [0.007, 6.119, 27.614], [0.009, 7.708, 29.701], [2.139, 9.222, 29.681], [2.133, 10.741, 27.53], [0.09, 6.276, 31.879], [0.044, 7.583, 34.322], [2.153, 9.325, 34.082], [2.135, 10.733, 31.87], [4.289, 12.204, 27.619], [4.287, 1.555, 29.747], [6.46, 3.02, 29.654], [6.47, 4.599, 27.552], [4.299, 12.217, 31.9], [4.266, 1.451, 34.303], [6.54, 2.971, 34.086], [6.461, 4.654, 31.893], [4.296, 6.098, 27.61], [4.293, 7.709, 29.703], [6.467, 9.216, 29.712], [6.473, 10.751, 27.552], [4.202, 6.258, 31.888], [4.258, 7.58, 34.324], [6.453, 9.224, 34.046], [6.475, 10.731, 31.895]]}, "run_times": ["r²SCAN+rVV10 relaxation of a strained layer in VASP, 2 runs (32 atoms): 3,547 to 10,720 s each on 16 vCPUs (AMD EPYC, Intel Xeon).", "r²SCAN and HSE06 levels of a strained layer in VASP, 2 runs (32 atoms): 1,159 to 3,693 s each on 16 vCPUs (AMD EPYC).", "r²SCAN levels of a strained layer, without and with spin–orbit coupling, in VASP, 2 runs (32 atoms): 1,034 to 1,224 s each on 16 vCPUs (AMD EPYC, Intel Xeon).", "r²SCAN relaxation of the superlattice in VASP (128 atoms): 3,998 s on 60 vCPUs (AMD EPYC)."]}